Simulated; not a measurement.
{"formula": "NiPt2", "space_group": "P-3m1", "property": "plasma frequency and Fermi velocity", "method": {"name": "r²SCAN", "program": "The DFT code and BoltzTraP2 26.3.1", "known_error": "In our tests on 28 metals, its plasma frequencies missed the measured ones by 13% in the median and were mostly too high, most of all in the magnets Fe and FeSn, at 1.7 and 2.6 times the measured."}, "notes": ["BoltzTraP2 interpolated the bands from 231 irreducible k-points. The sums over the Fermi surface are at 300 K, without spin–orbit coupling. The plasma frequency is Drude's, unscreened. All electrons are taken to have one mean free path λ, which isn't calculated. Correlations that make electrons heavier are left out.", "These are the figures of the magnetic order that is given, and can change much with that order.", "The remaining notes are on the crystal's structure and ground state.", "r²SCAN can give a metal moments that are too large, or that the real one lacks, and can choose the wrong order."], "structure": {"cell": {"a": 2.737, "c": 6.532}, "sites": [["Ni", "1a", 0, 0, 0], ["Pt", "2d", "1/3", "2/3", 0.3139]], "relaxed_in": "r²SCAN", "starting_structure": "a calculated one from the Alexandria database"}, "values": {"plasma_frequency_eV": 6.75, "rms_fermi_velocity_1e5_m_per_s": 7.16, "resistivity_times_mean_free_path_1e-16_ohm_m2": 8.1, "lowest_plasma_frequency_eV": 2.88, "highest_plasma_frequency_eV": 8.01, "resistivity_times_mean_free_path_along_best_axis_1e-16_ohm_m2": 5.81, "resistivity_times_mean_free_path_along_worst_axis_1e-16_ohm_m2": 38.3}, "ground_state": {"method": "r²SCAN", "program": "dft", "energy_above_hull_meV_per_atom": 0, "magnetic_order": "antiferromagnetic"}, "notes_on_the_results": {"notes": ["The plasma frequency is 8.01 eV in the ab plane and 2.88 along c, with a root mean square of 6.75. On their own k-mesh, these sums have 0.48 states per eV and atom at the Fermi level.", "The resistivity times λ is 5.81 × 10⁻¹⁶ Ω m² in the ab plane and 38.3 along c, with a harmonic mean of 8.10."]}, "run_times": {"this_property": ["r²SCAN single point with band energies, 3 runs (6 atoms, 972 k-points, spin-polarised): from 10 s (bands at 101 k-points) to 30 s (bands at 320 k-points) on 16 vCPUs, summing to 52 s.", "BoltzTraP2, band interpolation and Boltzmann transport, 2 runs (6 atoms, 20 bands): 31 s (231 irreducible k-points) and 32 s (101 irreducible k-points) on 4 vCPUs (AMD EPYC).", "Together these used 18 vCPU-minutes."]}}